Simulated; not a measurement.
{"formula": "Ba2Mn3Sb2O2", "space_group": "I4/mmm", "property": "dilute substitutional solute", "of": {"solute": "Ag"}, "method": {"name": "r²SCAN supercell, relaxed in a fixed cell and corrected for its strain", "program": "dft", "known_error": "In pure non-magnetic metals, plain r²SCAN missed 22 measured heats of solution by 0.13 eV on average and up to 0.5, 32 changes of volume by 0.6 Å³ and up to 3.8, with transition metals' the worst, and 18 bindings with a vacancy by 0.07 eV and up to 0.2, and all three heats at saturation were 0.3 to 0.7 eV too high; no compound was checked; no magnet was checked in this functional."}, "notes": ["An element's sites are numbered in the order in which the structure lists them.", "The values leave out spin–orbit coupling.", "The remaining notes are on the crystal's structure and ground state.", "r²SCAN can give a metal moments that are too large, or that the real one lacks, and can choose the wrong order.", "r²SCAN's large moments on Mn made several metals' volumes over 5% too large in our tests."], "caution": "Some of these results are doubtful; see the notes after them.", "values": {"replaces": "Mn", "site": ["Mn", "4d", 0, 0.5, 0.25], "heat_of_solution_from_its_element_eV": 0.03, "chemical_potential_of_the_replaced_atom_for_that_heat_from_its_element_eV": -0.07, "heat_of_solution_at_saturation_eV": 0.03, "change_of_volume_Å3_per_solute_atom": -2.6}, "structure": {"cell": {"a": 4.337, "c": 20.983}, "sites": [["Ba", "4e", 0, 0, 0.4176], ["Mn", "2a", 0, 0, 0], ["Mn", "4d", 0, 0.5, 0.25], ["Sb", "4e", 0, 0, 0.1706], ["O", "4c", 0, 0.5, 0]], "relaxed_in": "r²SCAN", "starting_structure": "a calculated one from the Materials Project"}, "ground_state": {"method": "r²SCAN", "program": "dft", "energy_above_hull_meV_per_atom": 9, "magnetic_order": "antiferromagnetic"}, "notes_on_the_results": {"notes": ["One atom of Ag took the place of one of Mn or Ba or Sb or O in an antiferromagnetic supercell of 90 atoms that repeats every 9.7 Å, and the atoms were relaxed in the fixed cell. Each of six unlike sites was calculated.", "Its heat of solution on Mn2 is 0.03 eV, counted from fcc Ag (space group Fm-3m). That is for the growth of the host that favours the solute most, with a chemical potential, counted from the element at 0 K, of −0.07 eV for Mn, in equilibrium with solid Ba₂Mn₂Sb₂O from the Materials Project, solid MnO from our own calculations, solid Ba₂Mn₂O₅ from our own calculations and solid BaMn₂Sb₂ from the Materials Project. The heat would be 0.93 eV on Mn1, 1.36 eV on Ba, 1.55 eV on Sb, 3.16 eV on O and 3.25 eV on O, in the growth that favours each. So those differences needn't be site preferences. The Ag prefers the site of Mn2 to that of Ba by 1.33 eV where the host is grown poorest in Mn or Ba, and the site of Mn2 to that of Ba by 1.37 eV where it is poorest in Sb or O. None of the compounds of Ag that were calculated would form first in that growth, so the heat at saturation is the same. With little or no cost even then, it may dissolve far beyond the dilute limit, or form a compound that isn't listed.", "With the Ag on Mn2, relaxing moves the nearest atoms: 4 Sb by 0.08 Å outwards; 4 Mn by 0.02 Å inwards. The Ag stays on the site, and as nearest neighbours has 4 Sb at 2.82 Å and 4 Mn at 3.05 Å. By the cell's stress and the host's bulk modulus, each atom of Ag would shrink the crystal by 2.6 Å³, or 12% of a mean atom's volume. The Ag itself has next to no moment. The cell has a net moment of 5.00 μB.", "On Mn1 the Ag would change the volume by +10.2 Å³, and has 4 O at 2.42 Å. On Ba it would change the volume by −5.0 Å³, ends 1.58 Å off the site, and has 4 Mn at 2.91 Å and 4 Sb at 3.04 Å. On Sb it would change the volume by −10.1 Å³, and has 5 Mn at 2.73 to 3.15 Å. On O it would change the volume by +23.5 Å³, ends 0.87 Å off the site, and has 2 Mn at 2.53 to 2.71 Å and 2 Ba at 2.86 Å.", "No site between the atoms was calculated. Each cell was relaxed again after the Ag had been pushed 0.3 Å off its place, so that no symmetry could hold it. That lowered the cell's energy by 0.06 eV for the lone Ag on O, and the results above are for that form. A lower form may still have been missed. Zero-point motion and the entropy of vibrations are left out.", "Only the neutral solute was calculated. The host's bands only touch or overlap slightly, so the real crystal may have a gap, and a charged solute may then cost less.", "The remaining notes are on the crystal's structure and ground state.", "In its magnetic order, a distortion shifts atoms by up to 0.01 Å, which is averaged out in the structure that is given.", "The ground state's bands, in r²SCAN, touch or overlap only slightly, and that functional can close a real gap."]}, "run_times": {"this_property": ["Choice of a supercell: 2 s on 16 vCPUs (AMD EPYC).", "r²SCAN single point, 20 runs (spin-polarised): from 64 s (18 atoms, 450 k-points) to 12 min (90 atoms, 90 k-points) on 16 vCPUs, summing to 60 min.", "r²SCAN single point, 4 runs (90 atoms, 90 k-points, spin-polarised): 7.6 to 13 min each on 32 vCPUs, summing to 44 min.", "r²SCAN relaxation in a fixed cell, 19 runs (90 atoms, 9 k-points, spin-polarised): from 1.9 min (5 steps) to 10 min (10 steps) on 16 vCPUs, summing to 82 min.", "Together these used 61 vCPU-hours.", "Its runs, timed or not, include those on the perfect crystal, but not any shared ones behind its elements' energies and its competing phases."]}}